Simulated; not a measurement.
{"material": "In₀.₁₂₅Al₀.₄₃₇₅Ga₀.₄₃₇₅N/In₀.₁₈₇₅Al₀.₈₁₂₅N on Mg₀.₁₈₇₅Zn₀.₈₁₂₅O(0001)", "family": "junctions of wurtzite nitrides and oxides", "design": {"substrate": "Mg0.1875Zn0.8125O", "face": "0001", "first": "In0.125Al0.4375Ga0.4375N", "second": "In0.1875Al0.8125N"}, "junction": "In₀.₁₂₅Al₀.₄₃₇₅Ga₀.₄₃₇₅N/In₀.₁₈₇₅Al₀.₈₁₂₅N on Mg₀.₁₈₇₅Zn₀.₈₁₂₅O(0001)", "substrate": "Mg0.1875Zn0.8125O", "face": "0001", "method": "VASP 6.6.1, with our DFT code for larger cells. Each layer is strained to the substrate's lattice and relaxed in r²SCAN+rVV10. Its band edges are HSE06's, plus the shift that spin–orbit coupling gives the valence edge in r²SCAN. A superlattice of the two, relaxed in r²SCAN, lines them up. An alloy's conduction edge is the centre of its lowest unfolded valley. For the second layer, our DFT code then relaxed the small cell and several random ones of 256 atoms in r²SCAN+rVV10, under the same strain, and calculated their levels in HSE06. The random cells' mean edges take the place of the small cell's. They are lined up with that cell by the mean potential at their atoms. The two programs' energies are matched at the small cell's highest filled and lowest empty levels, and our DFT code's unfolded weights are scaled to match VASP's in the small cell. The superlattice, the spin–orbit shift and the structures that are shown are the small cell's.", "check_against_measurements": {"summary": "Against ten measured wurtzite junctions, all with GaN or ZnO as one side, changes in the barrier for holes were worse than predicting none. That comes from ScAlN on GaN, which missed a second-hand value (Jin et al., 2020, as quoted by Lonergan et al., 2026) by 0.79 eV. Our DFT code gives the same barrier within 0.01, and the cause is unchecked. Scandium was left out of these rules after that was seen. The other nine missed by 0.07 on average, where their measured barriers average only 0.11 and none is over 0.25, so they miss the bar too. Of four barriers for electrons, two came out at about half the measured value, and one at over twice it. Larger barriers are unchecked, and the gaps weren't scored.", "properties": {"barrier for electrons": {"bar": "missed, with only four measured junctions against the six needed, which were 0.18 eV off on barriers that average 0.33", "least_change_taken_as_resolved": "0.35 eV"}, "barrier for holes": {"bar": "missed, with an error in a change of 0.25 eV, or 0.09 without one junction with scandium, where predicting no change has 0.17 and the bar is half of that", "least_change_taken_as_resolved": "0.35 eV"}}, "failed": {"barrier for holes, counting one junction with scandium, which was then left out of the family": "an error in a change of 0.25 eV, against a bar of 0.09 and 0.17 for predicting no change"}}, "limits": "The atoms are at rest and the interfaces abrupt. Each layer is taken as coherent and uniform, whether or not it could be grown so. This method's gaps are mostly too small, by up to about 0.3 eV in cubic III–V compounds, 0.5 in cubic II–VI ones and 0.9 in ZnO, so it can close a narrow gap that is really open. On this polar face the layers' polarisation gives them fields. The barriers are the steps at the interfaces, without those. In the second layer, the small cell lines indium up in a chain, which tends to lift and split its top valence levels. That is why the edges are from larger cells. The splitting and the structures that are shown, the superlattice's too, have the chain, and aren't the random alloy's. The random cells' standard errors are only from the scatter between them, and their edges aren't known to have converged with their size. In the second layer, the highest level of some random cells is a tail state with little of Γ's weight, and their band itself lies lower. The alloy of the first layer has only its small cell. An alloy's small cell can split its top valence bands without any strain, which lifts its valence edge. The small cell also mixes the valleys, so the conduction edge can lie 0.3 eV or more above the cell's lowest level, and is then uncertain by about 0.1. The line-up is the mean over two cuts of the alloy's cell, of which the first is shown. The check against measurements was made without the larger cells, so it doesn't test that step.", "definition": "A barrier is the step in energy that a carrier meets in passing from the first layer into the second, as the mean of the superlattice's two interfaces. For electrons it is the second layer's conduction edge less the first's, and for holes the first layer's valence edge less the second's.", "barriers_eV": {"HSE06": {"electrons": 0.231, "holes": 0.129}, "HSE06 with spin–orbit coupling": {"electrons": 0.231, "holes": 0.133}}, "alignment_as_calculated": "of type I, with both carriers in the first layer, though its smaller barrier is near enough to zero for the method's error to change the type", "fields_along_0001_in_the_superlattices_layers_MV_per_cm": [-0.8, 2.7], "first_layer": {"material": "In0.125Al0.4375Ga0.4375N", "cell": "one special quasirandom structure of 32 atoms", "unstrained_a_by_Vegards_law_A": 3.192, "mean_strain_in_plane_percent": 1.16, "strain_along_growth_axis_percent": -0.46, "mean_tensile_stress_in_plane_GPa": 5.0, "mean_bond_lengths_A": {"Al–N": 1.916, "Ga–N": 1.967, "In–N": 2.11}, "band_gap_eV": {"HSE06": 3.399, "HSE06 with spin–orbit coupling": 3.398}, "HSE06_valleys_above_conduction_edge_eV": {"Γ": [0.0], "U": [2.01, 2.03, 2.04], "M": [2.71, 2.71, 2.7], "K": [2.81]}, "r2SCAN_splitting_of_top_two_valence_bands_by_strain_and_the_cells_low_symmetry_eV": 0.087, "structure_before_relaxing": {"cell_A": [[6.458, 0.0, 0.0], [-3.229, 5.593, 0.0], [0.0, 0.0, 10.239]], "symbols": ["Al", "N", "In", "N", "Ga", "N", "Al", "N", "In", "N", "Al", "N", "Ga", "N", "Ga", "N", "Al", "N", "Ga", "N", "Ga", "N", "Al", "N", "Ga", "N", "Ga", "N", "Al", "N", "Al", "N"], "positions_A": [[0.0, 1.864, 1.28], [0.0, 1.864, 3.2], [1.614, 0.932, 3.84], [1.614, 0.932, 0.64], [0.0, 1.864, 6.399], [0.0, 1.864, 8.319], [1.614, 0.932, 8.959], [1.614, 0.932, 5.759], [-1.614, 4.661, 1.28], [-1.614, 4.661, 3.2], [0.0, 3.729, 3.84], [0.0, 3.729, 0.64], [-1.614, 4.661, 6.399], [-1.614, 4.661, 8.319], [0.0, 3.729, 8.959], [0.0, 3.729, 5.759], [3.229, 1.864, 1.28], [3.229, 1.864, 3.2], [4.844, 0.932, 3.84], [4.844, 0.932, 0.64], [3.229, 1.864, 6.399], [3.229, 1.864, 8.319], [4.844, 0.932, 8.959], [4.844, 0.932, 5.759], [1.614, 4.661, 1.28], [1.614, 4.661, 3.2], [3.229, 3.729, 3.84], [3.229, 3.729, 0.64], [1.614, 4.661, 6.399], [1.614, 4.661, 8.319], [3.229, 3.729, 8.959], [3.229, 3.729, 5.759]]}, "structure_after_relaxing": {"cell_A": [[6.458, 0.0, 0.0], [-3.229, 5.593, 0.0], [0.0, 0.0, 10.262]], "symbols": ["Al", "N", "In", "N", "Ga", "N", "Al", "N", "In", "N", "Al", "N", "Ga", "N", "Ga", "N", "Al", "N", "Ga", "N", "Ga", "N", "Al", "N", "Ga", "N", "Ga", "N", "Al", "N", "Al", "N"], "positions_A": [[-0.006, 1.877, 1.212], [-0.094, 1.969, 3.119], [1.618, 0.972, 3.852], [1.608, 1.078, 0.597], [-0.02, 1.862, 6.453], [-0.018, 1.821, 8.399], [1.613, 0.954, 8.953], [1.621, 0.933, 5.972], [-1.624, 4.646, 1.229], [-1.582, 4.533, 3.353], [0.002, 3.71, 3.864], [0.106, 3.642, 0.598], [-1.608, 4.636, 6.45], [-1.648, 4.673, 8.429], [0.029, 3.723, 8.937], [0.046, 3.731, 5.79], [3.23, 1.881, 1.183], [3.328, 1.932, 3.081], [4.843, 0.953, 3.798], [4.845, 0.96, 0.622], [3.255, 1.861, 6.47], [3.246, 1.86, 8.425], [4.844, 0.923, 8.974], [4.843, 0.894, 5.785], [1.615, 4.652, 1.256], [1.577, 4.639, 3.24], [3.222, 3.71, 3.867], [3.115, 3.646, 0.544], [1.614, 4.663, 6.404], [1.649, 4.696, 8.309], [3.201, 3.724, 8.933], [3.191, 3.73, 5.841]]}}, "second_layer": {"material": "In0.1875Al0.8125N", "cell": "one special quasirandom structure of 32 atoms, and 6 random cells of 256 for its edges", "unstrained_a_by_Vegards_law_A": 3.184, "mean_strain_in_plane_percent": 1.41, "strain_along_growth_axis_percent": -0.51, "mean_tensile_stress_in_plane_GPa": 6.2, "mean_bond_lengths_A": {"Al–N": 1.922, "In–N": 2.114}, "band_gap_eV": {"HSE06": 3.759, "HSE06 with spin–orbit coupling": 3.762}, "standard_errors_of_the_random_cells_mean_eV": {"valence_edge": 0.016, "conduction_edge": 0.004, "gap": 0.017}, "small_cells_HSE06_valleys_above_its_own_conduction_edge_eV": {"Γ": [0.0], "U": [1.77, 1.82, 1.77], "K": [2.35], "M": [2.49, 2.54, 2.49]}, "small_cells_r2SCAN_splitting_of_top_two_valence_bands_by_strain_and_its_low_symmetry_eV": 0.202, "small_cells_own_highest_level_above_the_valence_edge_eV": 0.126, "structure_before_relaxing": {"cell_A": [[6.458, 0.0, 0.0], [-3.229, 5.593, 0.0], [0.0, 0.0, 10.134]], "symbols": ["In", "N", "Al", "N", "Al", "N", "Al", "N", "Al", "N", "Al", "N", "Al", "N", "Al", "N", "In", "N", "Al", "N", "Al", "N", "Al", "N", "Al", "N", "In", "N", "Al", "N", "Al", "N"], "positions_A": [[0.0, 1.864, 1.267], [0.0, 1.864, 3.167], [1.614, 0.932, 3.8], [1.614, 0.932, 0.633], [0.0, 1.864, 6.334], [0.0, 1.864, 8.234], [1.614, 0.932, 8.868], [1.614, 0.932, 5.701], [-1.614, 4.661, 1.267], [-1.614, 4.661, 3.167], [0.0, 3.729, 3.8], [0.0, 3.729, 0.633], [-1.614, 4.661, 6.334], [-1.614, 4.661, 8.234], [0.0, 3.729, 8.868], [0.0, 3.729, 5.701], [3.229, 1.864, 1.267], [3.229, 1.864, 3.167], [4.844, 0.932, 3.8], [4.844, 0.932, 0.633], [3.229, 1.864, 6.334], [3.229, 1.864, 8.234], [4.844, 0.932, 8.868], [4.844, 0.932, 5.701], [1.614, 4.661, 1.267], [1.614, 4.661, 3.167], [3.229, 3.729, 3.8], [3.229, 3.729, 0.633], [1.614, 4.661, 6.334], [1.614, 4.661, 8.234], [3.229, 3.729, 8.868], [3.229, 3.729, 5.701]]}, "structure_after_relaxing": {"cell_A": [[6.458, 0.0, 0.0], [-3.229, 5.593, 0.0], [0.0, 0.0, 10.168]], "symbols": ["In", "N", "Al", "N", "Al", "N", "Al", "N", "Al", "N", "Al", "N", "Al", "N", "Al", "N", "In", "N", "Al", "N", "Al", "N", "Al", "N", "Al", "N", "In", "N", "Al", "N", "Al", "N"], "positions_A": [[-0.0, 1.864, 1.268], [-0.0, 1.863, 3.434], [1.628, 0.906, 3.893], [1.597, 0.786, 0.475], [-0.0, 1.87, 6.323], [-0.0, 1.879, 8.241], [1.607, 0.914, 8.786], [1.617, 0.909, 5.806], [-1.593, 4.681, 1.185], [-1.481, 4.749, 3.12], [0.0, 3.77, 3.827], [0.0, 3.861, 0.564], [-1.602, 4.653, 6.389], [-1.603, 4.648, 8.265], [0.0, 3.742, 8.832], [-0.0, 3.748, 5.751], [3.229, 1.843, 1.213], [3.229, 1.715, 3.358], [4.83, 0.906, 3.893], [4.861, 0.786, 0.475], [3.229, 1.849, 6.384], [3.229, 1.864, 8.29], [4.851, 0.914, 8.786], [4.841, 0.909, 5.806], [1.593, 4.681, 1.185], [1.481, 4.749, 3.12], [3.229, 3.769, 3.816], [3.229, 3.877, 0.599], [1.602, 4.653, 6.389], [1.603, 4.648, 8.265], [3.229, 3.751, 8.826], [3.229, 3.729, 5.953]]}}, "superlattice_before_relaxing": {"cell_A": [[6.458, 0.0, 0.0], [-3.229, 5.593, 0.0], [0.0, 0.0, 30.645]], "symbols": ["Al", "N", "In", "N", "Ga", "N", "Al", "N", "In", "N", "Al", "N", "Ga", "N", "Ga", "N", "Al", "N", "Ga", "N", "Ga", "N", "Al", "N", "Ga", "N", "Ga", "N", "Al", "N", "Al", "N", "Al", "N", "In", "N", "In", "N", "Al", "N", "Al", "N", "Ga", "N", "Ga", "N", "Ga", "N", "In", "N", "Al", "N", "Al", "N", "Al", "N", "Al", "N", "Al", "N", "Al", "N", "Al", "N", "In", "N", "Al", "N", "Al", "N", "Al", "N", "Al", "N", "In", "N", "Al", "N", "Al", "N", "In", "N", "Al", "N", "Al", "N", "Al", "N", "In", "N", "Al", "N", "Al", "N", "In", "N"], "positions_A": [[-0.006, 1.877, 1.212], [-0.094, 1.969, 3.119], [1.618, 0.972, 3.852], [1.608, 1.078, 0.597], [-0.02, 1.862, 6.453], [-0.018, 1.821, 8.399], [1.613, 0.954, 8.953], [1.621, 0.933, 5.972], [-1.624, 4.646, 1.229], [-1.582, 4.533, 3.353], [0.002, 3.71, 3.864], [0.106, 3.642, 0.598], [-1.608, 4.636, 6.45], [-1.648, 4.673, 8.429], [0.029, 3.723, 8.937], [0.046, 3.731, 5.79], [3.23, 1.881, 1.183], [3.328, 1.932, 3.081], [4.843, 0.953, 3.798], [4.845, 0.96, 0.622], [3.255, 1.861, 6.47], [3.246, 1.86, 8.425], [4.844, 0.923, 8.974], [4.843, 0.894, 5.785], [1.615, 4.652, 1.256], [1.577, 4.639, 3.24], [3.222, 3.71, 3.867], [3.115, 3.646, 0.544], [1.614, 4.663, 6.404], [1.649, 4.696, 8.309], [3.201, 3.724, 8.933], [3.191, 3.73, 5.841], [-0.006, 1.877, 11.475], [-0.094, 1.969, 13.381], [1.618, 0.972, 14.114], [1.608, 1.078, 10.859], [-1.624, 4.646, 11.492], [-1.582, 4.533, 13.615], [0.002, 3.71, 14.126], [0.106, 3.642, 10.861], [3.23, 1.881, 11.445], [3.328, 1.932, 13.343], [4.843, 0.953, 14.06], [4.845, 0.96, 10.884], [1.615, 4.652, 11.518], [1.577, 4.639, 13.502], [3.222, 3.71, 14.129], [3.115, 3.646, 10.807], [-0.0, 1.864, 16.662], [-0.0, 1.863, 18.827], [1.628, 0.906, 19.287], [1.597, 0.786, 15.869], [-0.0, 1.87, 21.717], [-0.0, 1.879, 23.635], [1.607, 0.914, 24.18], [1.617, 0.909, 21.199], [-1.593, 4.681, 16.579], [-1.481, 4.749, 18.514], [-0.0, 3.77, 19.221], [0.0, 3.861, 15.957], [-1.602, 4.653, 21.783], [-1.603, 4.648, 23.658], [-0.0, 3.742, 24.225], [-0.0, 3.748, 21.145], [3.229, 1.843, 16.607], [3.229, 1.715, 18.752], [4.83, 0.906, 19.287], [4.861, 0.786, 15.869], [3.229, 1.849, 21.778], [3.229, 1.864, 23.684], [4.851, 0.914, 24.18], [4.841, 0.909, 21.199], [1.593, 4.681, 16.579], [1.481, 4.749, 18.514], [3.229, 3.769, 19.209], [3.229, 3.877, 15.992], [1.602, 4.653, 21.783], [1.603, 4.648, 23.658], [3.229, 3.751, 24.22], [3.229, 3.729, 21.347], [-0.0, 1.864, 26.83], [-0.0, 1.863, 28.995], [1.628, 0.906, 29.455], [1.597, 0.786, 26.037], [-1.593, 4.681, 26.747], [-1.481, 4.749, 28.682], [-0.0, 3.77, 29.389], [0.0, 3.861, 26.125], [3.229, 1.843, 26.775], [3.229, 1.715, 28.92], [4.83, 0.906, 29.455], [4.861, 0.786, 26.037], [1.593, 4.681, 26.747], [1.481, 4.749, 28.682], [3.229, 3.769, 29.377], [3.229, 3.877, 26.16]]}, "superlattice_after_relaxing": {"cell_A": [[6.458, 0.0, 0.0], [-3.229, 5.593, 0.0], [0.0, 0.0, 30.645]], "symbols": ["Al", "N", "In", "N", "Ga", "N", "Al", "N", "In", "N", "Al", "N", "Ga", "N", "Ga", "N", "Al", "N", "Ga", "N", "Ga", "N", "Al", "N", "Ga", "N", "Ga", "N", "Al", "N", "Al", "N", "Al", "N", "In", "N", "In", "N", "Al", "N", "Al", "N", "Ga", "N", "Ga", "N", "Ga", "N", "In", "N", "Al", "N", "Al", "N", "Al", "N", "Al", "N", "Al", "N", "Al", "N", "Al", "N", "In", "N", "Al", "N", "Al", "N", "Al", "N", "Al", "N", "In", "N", "Al", "N", "Al", "N", "In", "N", "Al", "N", "Al", "N", "Al", "N", "In", "N", "Al", "N", "Al", "N", "In", "N"], "positions_A": [[-0.006, 1.891, 1.206], [-0.105, 1.987, 3.123], [1.594, 0.98, 3.871], [1.614, 1.061, 0.654], [-0.022, 1.861, 6.461], [-0.021, 1.822, 8.395], [1.612, 0.96, 8.929], [1.617, 0.934, 5.985], [-1.582, 4.643, 1.311], [-1.583, 4.536, 3.419], [-0.004, 3.71, 3.907], [0.109, 3.659, 0.543], [-1.613, 4.636, 6.443], [-1.652, 4.678, 8.416], [0.028, 3.728, 8.902], [0.045, 3.727, 5.816], [3.234, 1.86, 1.255], [3.323, 1.913, 3.14], [4.844, 0.956, 3.826], [4.843, 0.951, 0.665], [3.253, 1.86, 6.466], [3.244, 1.862, 8.412], [4.84, 0.928, 8.953], [4.846, 0.896, 5.8], [1.589, 4.659, 1.32], [1.557, 4.642, 3.291], [3.212, 3.705, 3.879], [3.122, 3.651, 0.777], [1.614, 4.665, 6.403], [1.648, 4.703, 8.297], [3.197, 3.726, 8.9], [3.186, 3.73, 5.851], [-0.01, 1.889, 11.423], [-0.099, 1.992, 13.322], [1.606, 0.969, 14.006], [1.607, 1.088, 10.83], [-1.63, 4.646, 11.414], [-1.588, 4.535, 13.524], [-0.003, 3.74, 14.046], [0.104, 3.648, 10.815], [3.226, 1.895, 11.407], [3.323, 1.96, 13.306], [4.845, 0.948, 13.952], [4.839, 0.969, 10.856], [1.614, 4.652, 11.457], [1.579, 4.638, 13.422], [3.222, 3.75, 14.079], [3.109, 3.647, 10.761], [-0.032, 1.884, 16.731], [-0.002, 1.856, 18.882], [1.634, 0.891, 19.313], [1.602, 0.802, 16.096], [0.008, 1.861, 21.73], [0.006, 1.873, 23.633], [1.612, 0.905, 24.167], [1.62, 0.897, 21.216], [-1.579, 4.664, 16.646], [-1.47, 4.721, 18.567], [0.006, 3.759, 19.271], [0.01, 3.859, 15.959], [-1.597, 4.645, 21.793], [-1.599, 4.64, 23.654], [0.002, 3.736, 24.218], [0.01, 3.74, 21.173], [3.264, 1.852, 16.698], [3.241, 1.71, 18.824], [4.835, 0.898, 19.338], [4.858, 0.787, 15.882], [3.231, 1.841, 21.784], [3.231, 1.859, 23.676], [4.854, 0.908, 24.158], [4.849, 0.895, 21.232], [1.588, 4.683, 16.612], [1.475, 4.75, 18.541], [3.223, 3.77, 19.241], [3.228, 3.877, 16.078], [1.608, 4.642, 21.803], [1.607, 4.638, 23.661], [3.235, 3.745, 24.21], [3.233, 3.722, 21.365], [-0.0, 1.853, 26.78], [-0.007, 1.856, 28.922], [1.624, 0.934, 29.401], [1.603, 0.776, 26.012], [-1.591, 4.678, 26.729], [-1.483, 4.754, 28.664], [0.02, 3.76, 29.308], [-0.001, 3.857, 26.105], [3.235, 1.836, 26.733], [3.233, 1.712, 28.862], [4.831, 0.907, 29.399], [4.861, 0.78, 25.999], [1.596, 4.68, 26.705], [1.482, 4.759, 28.617], [3.21, 3.765, 29.315], [3.235, 3.873, 26.137]]}, "run_times": ["r²SCAN+rVV10 relaxation of the 32-atom cell in our DFT code (32 atoms): 10 s on 16 vCPUs (AMD EPYC).", "HSE06 levels of the 32-atom cell in our DFT code (32 atoms): 19 s on 16 vCPUs (AMD EPYC).", "r²SCAN+rVV10 relaxation of a random cell of 256 atoms in our DFT code, 6 runs (256 atoms): 120 to 345 s each on 32 vCPUs (AMD EPYC, Intel Xeon).", "HSE06 levels of a random cell of 256 atoms in our DFT code, 6 runs (256 atoms): 85 to 214 s each on 32 vCPUs (AMD EPYC, Intel Xeon)."]}